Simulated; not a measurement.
{"formula": "La2RuAu3Al4", "space_group": "P-4m2", "property": "relaxed structure and formation energy", "method": {"name": "r²SCAN", "program": "our DFT code", "known_error": "On alloys and other crystals with few anions or none in our tests, it missed measured formation enthalpies by 0.05 eV per atom and volumes by 1.5% on average. Its competing phases and elements may have used any of our builds. Put on one zero, their energies agreed within 0.13 meV per atom in nine of ten, but about one magnetic run in fifty ended in another state."}, "notes": ["A learned potential took the relaxation's first steps, and DFT finished it. No distortion of lower symmetry was looked for, except any that an order of spins or orbitals brings, so the crystal may be unstable against one.", "The values with spin–orbit coupling rest on a further run, with no atom moved. All the others leave it out. In our tests on six compounds, our DFT code and VASP differed by 0.01 eV per atom on average in the coupling's effect on the formation energy.", "The hull is built from a list of measured and predicted phases of these elements, in the same method. Most of those were relaxed by a learned potential and then loosely by DFT, which in a few left the potential's cell as it was.", "In our tests the cohesive energies of 22 transition metals missed by 0.4 eV per atom on average, and a compound carries its elements' errors in proportion.", "The states at the Fermi level are averaged over about 0.1 eV.", "A label such as Au1 counts that element's sites, in the structure's order.", "The formation energy is relative to double hcp La, hcp Ru, fcc Au and fcc Al.", "Our list of phases has no other structure of this formula, so none was compared."], "structure": {"cell": {"a": 4.357, "c": 10.611}, "sites": [["La", "2g", 0, 0.5, 0.247], ["Ru", "1a", 0, 0, 0], ["Au", "1b", 0.5, 0.5, 0], ["Au", "2g", 0, 0.5, 0.6343], ["Al", "1c", 0.5, 0.5, 0.5], ["Al", "1d", 0, 0, 0.5], ["Al", "2g", 0, 0.5, 0.8776]], "relaxed_in": "r²SCAN", "before_relaxation": {"source": "a calculated one from the Alexandria database", "space_group": "P-4m2", "cell": {"a": 4.369, "c": 10.7}, "sites": [["La", "2g", 0, 0.5, 0.2448], ["Ru", "1a", 0, 0, 0], ["Au", "1b", 0.5, 0.5, 0], ["Au", "2g", 0, 0.5, 0.6354], ["Al", "1c", 0.5, 0.5, 0.5], ["Al", "1d", 0, 0, 0.5], ["Al", "2g", 0, 0.5, 0.877]]}}, "values": {"formation_energy_eV_per_atom": -0.761, "energy_above_hull_meV_per_atom": 65, "cohesive_energy_eV_per_atom": 4.64, "band_gap_eV": 0.0, "states_at_fermi_level_per_eV_per_atom": 0.47, "unenhanced_sommerfeld_coefficient_mJ_per_K2_per_mol_of_atoms": 1.12, "density_g_per_cm3": 8.88, "volume_Å3_per_atom": 20.14, "magnetic_order": "none", "formation_energy_with_spin_orbit_eV_per_atom": -0.792, "band_gap_with_spin_orbit_eV": 0.0, "states_at_fermi_level_with_spin_orbit_per_eV_per_atom": 0.48, "dimensions_of_bonding": 3, "is_polar": false, "nearest_neighbours_Å": {"Au–Al": 2.54, "Ru–Al": 2.54, "La–Au": 3.33}, "neighbours": {"La": "6 Au (4 at 3.33 and 2 at 3.41 Å), 8 Al (4 at 3.35 and 4 at 3.46 Å) and 2 Ru at 3.41 Å", "Ru": "4 Al at 2.54 Å, 4 Au at 3.08 Å and 4 La at 3.41 Å [distorted cuboctahedron]", "Au1": "4 Al at 2.54 Å, 4 Ru at 3.08 Å and 4 La at 3.41 Å [distorted cuboctahedron]", "Au2": "5 Al (1 at 2.58 and 4 at 2.60 Å) and 4 La at 3.33 Å", "Al1 and Al2": "4 Au at 2.60 Å, 4 Al at 3.08 Å and 4 La at 3.46 Å [distorted cuboctahedron]", "Al3": "2 Ru at 2.54 Å, 3 Au (2 at 2.54 and 1 at 2.58 Å) and 4 La at 3.35 Å"}, "lowest_mixture_of_other_formulas": [{"formula": "LaAu2Al2", "space_group": "P4/nmm", "share_of_atoms": 0.5, "formation_energy_eV_per_atom": -0.83, "structure_is_by_analogy": true}, {"formula": "RuAl2", "space_group": "Fddd", "share_of_atoms": 0.3, "formation_energy_eV_per_atom": -0.769, "structure_is_from": "the Materials Project"}, {"formula": "LaAu", "space_group": "Cmcm", "share_of_atoms": 0.2, "formation_energy_eV_per_atom": -0.9, "structure_is_from": "the Materials Project"}], "energy_above_that_mixture_meV_per_atom": 65}, "notes_on_the_results": {"notes": ["No lower state came from starting with parallel or opposed spins."]}, "run_times": {"relaxation_and_ground_state": ["The learned potential PET-MAD, first guess at the structure, which DFT may not use (10 atoms): 9 s on 4 vCPUs (Intel Xeon).", "Our DFT code, r²SCAN single point, 8 runs (10 atoms): from 11 s (192 k-points, light settings) to 29 s (192 k-points, spin-polarised, light settings) on 4 vCPUs (AMD EPYC), summing to 2.7 min.", "Our DFT code, r²SCAN single point, 4 runs (20 atoms, spin-polarised, light settings): from 16 s (98 k-points) to 30 s (96 k-points) on 16 vCPUs (AMD EPYC), summing to 85 s.", "Our DFT code, r²SCAN relaxation (10 atoms, 196 k-points, 5 steps): 11 s on 16 vCPUs (AMD EPYC).", "Our DFT code, r²SCAN single point with band energies (10 atoms, 256 k-points, bands at 121 k-points): 15 s on 16 vCPUs (AMD EPYC).", "Our DFT code, r²SCAN single point with density of states (10 atoms, 147 k-points, 1,176-point k-mesh for the density of states): 10 s on 16 vCPUs (AMD EPYC).", "Our DFT code, r²SCAN+SOC single point with density of states (10 atoms, 147 k-points, 1,176-point k-mesh for the density of states): 33 s on 16 vCPUs (AMD EPYC).", "Together these used 52 vCPU-minutes."]}}